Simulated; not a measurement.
{"subject": "Diffusion of one Ru adatom on monolayer WS₂ under 3% of biaxial tension", "series": ["Adatoms on monolayer WS₂ under 3% of biaxial tension, in which the adatom changes", "Ru adatoms on monolayer WS₂, under strain, in which the biaxial strain changes"], "substrate": "The cell has W₁₆S₃₂ and one adatom, in 13.06 × 13.06 Å at 60°, and is 18.6 Å high. The sheet is free-standing, with no atom held, and its unstrained r²SCAN+rVV10 lattice constant is 3.170 Å. The clean slab was relaxed in each semilocal method, also from one random shake, which found nothing lower by over 0.02 eV.", "method": {"r²SCAN+rVV10": "Plane-wave PAW in the DFT code, with a cutoff of 450 eV (the middle of a smooth one), 2 × 2 k-points centred on Γ, Gaussian smearing of 0.01 eV extrapolated to zero, and a dipole correction. Spin is collinear, with a free moment. Each site and saddle is converged to 0.03 eV/Å on DFT's own forces, and each saddle's DFT curvature along its path is negative or nearly zero, unless a doubt says otherwise. Forces had an SCF tolerance of 1e-6 eV an atom, which is looser than the default. Each energy had the default, and the program's search for lower electronic states.", "rev-vdW-DF2": "Converged in the same way at its own lattice constant (+0.1%), with a cutoff of 420 eV. Its points began at r²SCAN+rVV10's, and it had no search of its own for other sites or paths.", "PBEsol": "Converged in the same way at its own lattice constant (-0.8%), with a cutoff of 420 eV. Its points began at r²SCAN+rVV10's, and it had no search of its own for other sites or paths.", "HSE06+D3(BJ)": "Single points on r²SCAN+rVV10's structures, at 420 eV, with the search for lower electronic states. D3 has its published weights, under which its coefficients can jump along a path, so the barriers are HSE06's without it. Only each route's highest saddle was repeated.", "search": "The learned potential PET-MAD-S v1.6.0 and then PET-OMat-S v1.0.0, corrected to this case's 20 r²SCAN+rVV10 points, proposed the structures. From 6 unlike places it found 3 sites and traced 2 paths between sites. Exchange with the surface's atoms isn't covered. Every energy here is DFT's, but which sites a saddle joins, and the stability of each point in other directions, rest on that corrected potential.", "left_out": "The energies have no zero-point or thermal part, and no spin–orbit coupling. The cell is neutral, and the surface has no defects but those named."}, "known_errors": ["Against 87 measured barriers on flat faces, mostly of metals, r²SCAN+rVV10's median error is 26% (0.08 eV), more often too high than too low, which misses our mark of 20%. Between cases that share an adatom or a substrate and differ by over 0.1 eV, it has the right order in 169 of 186 pairs, with a mean error of 47% of the mean difference. The measurements have errors too, and those of different laboratories sometimes differ severalfold. Only 9 of them aren't on metals (Ge(001), Si(001), TiO2(110), graphene), and there the median error is 31% (0.09 eV), or 26% in PBEsol.", "Against 26 measured adsorption energies of metal atoms, nearly all on metals, r²SCAN+rVV10's median error is 26% (0.53 eV; always guessing the measured median gives 15%), and it binds too strongly in 21. That misses our mark of 10%.", "A harder search from other starts, begun on another potential, was made for 10 random cases of this sort. It changed 1 of 8 barriers by over 0.03 eV (+0.03 eV), and 1 more had a value in only one of the searches. Rearranged structures are only met by chance, and it met one over 0.1 eV below the usual search's lowest in none of those cases. In one its lowest site was 0.4 eV (15%) higher.", "In 5 random cases on sheets, a wider cell changed barriers by a mean of 0.01 eV (2% of their mean size) and at most 0.02 eV, and adsorption energies by a mean of 0.03 eV (1% of their mean size) and at most 0.08 eV. In 1 case the larger cell gave no barrier."], "meanings": "An adsorption energy is from the clean slab and the free atom, and is negative where the atom binds. A barrier for hopping is the highest saddle on the lowest route that was found from the adatom's lowest site to a copy of it, less that site's energy. A structure counts as rearranged, and not as a site, if an atom of the slab has left its place, or if the adatom lies over 2 Å below where it would touch the slab from above (by covalent radii).", "energies_eV": {"barrier for hopping, in the easiest direction": {"r²SCAN+rVV10": 0.963, "rev-vdW-DF2": 0.988, "PBEsol": 1.06, "HSE06": 0.978}, "adsorption energy": {"r²SCAN+rVV10": -2.691, "rev-vdW-DF2": -3.013, "PBEsol": -3.583, "HSE06+D3(BJ)": -2.59}}, "agreement_between_methods": ["The barrier for hopping spans 0.097 eV among these 4 methods, or 10% of their mean size.", "The adsorption energy spans 0.993 eV among these 4 methods, or 33% of their mean size.", "They agree on the sign of each energy that more than one of them gives."], "rates_per_second": {"about": "At 25, 100, 250 and 400 °C, for crossing one copy of that saddle from the site that its barrier counts from, by transition-state theory with no tunnelling or recrossing. Every method takes r²SCAN+rVV10's prefactors, which treat the adatom alone, on a held slab, as a quantum harmonic oscillator. The prefactors haven't been checked against measurements, and an error of 0.1 eV in a barrier changes a rate 49-fold at 25 °C and 5.6-fold at 400 °C.", "hopping, in the easiest direction": {"prefactor": "6.4e12, 6.3e12, 6.3e12, 6.2e12 (from vibrations of 4.6, 4.6 and 5.6 THz at the site, and 4.3 and 4.4 THz across the saddle)", "r²SCAN+rVV10": "3.4e-4, 6.2e-1, 3.3e3, 3.8e5", "rev-vdW-DF2": "1.3e-4, 2.9e-1, 1.9e3, 2.5e5", "PBEsol": "7.8e-6, 3.1e-2, 3.8e2, 7.2e4", "HSE06": "1.9e-4, 3.9e-1, 2.4e3, 3.0e5", "fastest_over_slowest": "44, 20, 8.6, 5.3"}}, "routes_in_r²SCAN+rVV10": {"barrier for hopping, in the easiest direction": "Routes of this height span the whole plane. On the corrected potential one of them has 2 moves, of 1.9 and 1.9 Å, and advances by (-1.6, 2.8) Å."}, "sites_and_saddles_in_r²SCAN+rVV10": {"lowest site": {"place": "the site above W", "nearest_neighbours_A": "3 S at 2.28, 1 W at 2.66", "height_over_the_clean_slab's_outermost_atom_A": 1.18, "most_displaced_atom_of_the_slab": "S, by 0.13 Å", "adatom's_Bader_charge_e": 0.38, "adatom's_Hirshfeld_moment_muB": 1.45, "cell's_moment_muB": 2.0, "highest_filled_and_lowest_empty_level_at_the_sampled_k_points_from_the_vacuum_eV": {"r²SCAN+rVV10": [-4.89, -4.19], "HSE06+D3(BJ)": [-5.05, -3.78]}, "atoms_around_the_adatom_A": "Ru 0.00 0.00 0.00; S -1.72 1.00 -1.12; S 0.00 -1.99 -1.12; S 1.72 1.00 -1.12; W 0.00 0.00 -2.66; S 0.00 3.78 -1.18; S -3.28 -1.89 -1.18; S 3.28 -1.89 -1.18"}, "saddle of the hop": {"energy_over_the_lowest_site_eV": 0.963, "place": "0.3 Å from a hexagon's centre", "nearest_neighbours_A": "2 S at 2.22, 1 S at 2.51, 1 W at 3.09", "height_over_the_clean_slab's_outermost_atom_A": 1.22, "most_displaced_atom_of_the_slab": "S, by 0.14 Å", "adatom's_Bader_charge_e": 0.45, "adatom's_Hirshfeld_moment_muB": 1.66, "cell's_moment_muB": 2.0, "highest_filled_and_lowest_empty_level_at_the_sampled_k_points_from_the_vacuum_eV": {"r²SCAN+rVV10": [-4.91, -4.15], "HSE06+D3(BJ)": [-5.13, -3.86]}, "adatom's_rough_share_of_the_motion_along_the_path": 0.79, "atoms_around_the_adatom_A": "Ru 0.00 0.00 0.00; S -0.37 1.83 -1.20; S 1.40 -1.24 -1.20; S -1.94 -1.12 -1.14; W 1.32 0.76 -2.69; W -1.94 0.80 -2.73; W -0.28 -2.08 -2.73; S 2.97 1.71 -1.20; S -3.58 1.73 -1.21; S -0.29 -3.97 -1.21"}, "other site 1": {"energy_over_the_lowest_site_eV": 0.711, "place": "a hexagon's centre", "nearest_neighbours_A": "3 S at 2.22, 3 W at 3.03", "height_over_the_clean_slab's_outermost_atom_A": 0.92, "most_displaced_atom_of_the_slab": "S, by 0.21 Å", "adatom's_Bader_charge_e": 0.43, "adatom's_Hirshfeld_moment_muB": 1.49, "cell's_moment_muB": 2.0, "highest_filled_and_lowest_empty_level_at_the_sampled_k_points_from_the_vacuum_eV": {"r²SCAN+rVV10": [-5.21, -4.4]}, "atoms_around_the_adatom_A": "Ru 0.00 0.00 0.00; S 0.00 2.07 -0.82; S -1.79 -1.03 -0.82; S 1.79 -1.03 -0.82; W 0.00 -1.88 -2.37; W 1.63 0.94 -2.37; W -1.63 0.94 -2.37; S 3.29 1.90 -0.90; S 0.00 -3.80 -0.90; S -3.29 1.90 -0.90"}}, "clean_surface": {"band_edges_on_a_Γ_centred_3x3_mesh_from_the_vacuum_eV": {"r²SCAN+rVV10": [-5.75, -4.52], "HSE06+D3(BJ)": [-5.95, -4.36]}, "the_same_at_the_k_points_of_the_adatom's_runs,_which_can_miss_the_edges": {"r²SCAN+rVV10": [-5.75, -4.23], "HSE06+D3(BJ)": [-5.95, -4.04]}}, "free_atom": {"moment_muB": {"r²SCAN+rVV10": 4.0, "rev-vdW-DF2": 4.0, "PBEsol": 4.0, "HSE06+D3(BJ)": 4.0}}, "run_times": ["r²SCAN+rVV10 scan of a sheet's lattice constant in the DFT code (3 atoms): 13 s on 8 vCPUs (AMD EPYC).", "r²SCAN+rVV10 relaxation of a clean slab (48 atoms): 110 s on 16 vCPUs (AMD EPYC).", "search for sites and paths on the learned potential PET-MAD-S v1.6.0 (49 atoms): 76 s on 8 vCPUs (AMD EPYC).", "r²SCAN+rVV10 single points that steer the search in the DFT code, 5 runs (49 atoms): 96 to 355 s each on 16 vCPUs (AMD EPYC, AMD EPYC 9755, Intel Xeon).", "search for sites and paths on the learned potential PET-OMat-S v1.0.0, corrected to the DFT points so far, 3 runs (49 atoms): 224 to 394 s each on 8 vCPUs (AMD EPYC, Intel Xeon).", "r²SCAN+rVV10 points that settle a minimum, and its search for lower states, in the DFT code, 2 runs (49 atoms): 205 to 259 s each on 16 vCPUs (Intel Xeon).", "r²SCAN+rVV10 points that settle a saddle, and its search for lower states, in the DFT code (49 atoms): 570 s on 16 vCPUs (Intel Xeon).", "r²SCAN+rVV10 single point of a clean slab, with the search for lower states, in the DFT code (48 atoms): 198 s on 16 vCPUs (Intel Xeon).", "r²SCAN+rVV10 states of a free atom in the DFT code (1 atoms): 40 s on 8 vCPUs (AMD EPYC).", "r²SCAN+rVV10 single point of a clean slab, for its band edges, in the DFT code (48 atoms): 8 s on one H100.", "r²SCAN+rVV10 single points for the adatom's vibrations in the DFT code, 2 runs (49 atoms): 228 to 338 s each on 16 vCPUs (AMD EPYC 9755, Intel Xeon).", "rev-vdW-DF2 scan of a sheet's lattice constant in the DFT code (3 atoms): 23 s on 8 vCPUs (AMD EPYC).", "rev-vdW-DF2 relaxation of a clean slab, 2 runs (48 atoms): 14 to 92 s each on 16 vCPUs (AMD EPYC, AMD EPYC 9755).", "rev-vdW-DF2 single point of a clean slab, with the search for lower states, in the DFT code (48 atoms): 46 s on 16 vCPUs (AMD EPYC).", "rev-vdW-DF2 states of a free atom in the DFT code (1 atoms): 24 s on 8 vCPUs (AMD EPYC).", "rev-vdW-DF2 points that settle a minimum, and its search for lower states, in the DFT code (49 atoms): 148 s on 16 vCPUs (Intel Xeon).", "rev-vdW-DF2 points that settle a saddle, and its search for lower states, in the DFT code (49 atoms): 170 s on 16 vCPUs (AMD EPYC).", "PBEsol scan of a sheet's lattice constant in the DFT code (3 atoms): 12 s on 8 vCPUs (AMD EPYC).", "PBEsol relaxation of a clean slab, 2 runs (48 atoms): 10 to 62 s each on 16 vCPUs (AMD EPYC, AMD EPYC 9755).", "PBEsol single point of a clean slab, with the search for lower states, in the DFT code (48 atoms): 61 s on 16 vCPUs (Intel Xeon).", "PBEsol states of a free atom in the DFT code (1 atoms): 14 s on 8 vCPUs (AMD EPYC).", "PBEsol points that settle a minimum, and its search for lower states, in the DFT code (49 atoms): 90 s on 16 vCPUs (Intel Xeon).", "PBEsol points that settle a saddle, and its search for lower states, in the DFT code (49 atoms): 118 s on 16 vCPUs (AMD EPYC).", "HSE06+D3(BJ) single point of a clean slab, with the search for lower states, in the DFT code (48 atoms): 33 s on one H100.", "HSE06+D3(BJ) states of a free atom in the DFT code (1 atoms): 29 s on 8 vCPUs (AMD EPYC).", "HSE06+D3(BJ) single point of a clean slab, for its band edges, in the DFT code (48 atoms): 16 s on one H100.", "HSE06+D3(BJ) single points, with the search for lower states, in the DFT code (49 atoms): 82 s on one H100."]}